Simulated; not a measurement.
{"conductor": "Ru (hcp)", "grain_boundary": "asymmetric 70° boundary (10 -6 -4 1)/(8 -6 -2 -9)", "guest": "S", "series": ["One S atom in each repeat of the asymmetric 70° boundary (10 -6 -4 1)/(8 -6 -2 -9) of Ru (hcp)"], "method_of_the_energies": "Plane-wave PAW DFT in our DFT code, at 0 K, without vibrations or spin–orbit coupling. The periodic cell has 238 atoms, and two boundaries about 16 Å apart, which an inversion makes alike. r²SCAN relaxed its atoms (to 0.015 eV/Å, on a coarser mesh, and without the program's test for saddles) and its third vector. The energies are single points on a mesh of 20 k-points in the whole zone, in a single layer along the normal, with a Gaussian smearing of 0.15 eV extrapolated to none, and with the search for lower electronic states on. Those in PBEsol and RPBE are on r²SCAN's structures, scaled evenly to each method's own bulk volume. The plane waves fade out smoothly around 540 eV in r²SCAN, 510 eV in PBEsol and 510 eV in RPBE. The segregation energy is the cost of moving the guest to the boundary from the perfect crystal, so a negative one favours the boundary. In the perfect crystal the guest has the lowest of 3 forms that r²SCAN relaxed, in holes that a learned potential proposed or in an atom's place. That cell is fixed, and has 144 sites and 66 k-points. Any of the host's atoms that are gained or lost count at the bulk's energy. The clean boundary has the same cutoffs and k-points.", "method_of_the_resistance": "Landauer transmission at zero bias between two semi-infinite perfect crystals, from plane-wave PAW DFT in our DFT code, in r²SCAN, PBEsol and LAK (the meta-GGA of Lebeda, Aschebrock and Kümmel), all on one structure. The junction's potential comes from a slab of 344 atoms, with about 15 Å or more of each crystal, k-points that span 38 Å or more, a Gaussian smearing of 0.1 eV and no search for lower electronic states. Each crystal's potential comes from a bulk run of its own. The plane waves fade out smoothly around 540 eV in r²SCAN, 510 eV in PBEsol and 570 eV in LAK. The conductance per area, G, is averaged over the electrons' energies at 300 K, with the atoms at rest, and is summed over 52 inequivalent k-points in r²SCAN, on a fixed mesh of 10×10. With G₁ and G₂ the perfect crystals' ballistic conductances, the specific resistance is 1/G − (1/G₁ + 1/G₂)/2, a formula that takes the arriving electrons' directions to be randomised. 1 fΩ m² is 10⁻¹⁵ Ω m². The junction is one boundary of the periodic cell, cut midway to the next on each side, and not relaxed again. The program's second, refined self-consistent run was left out.", "structure_found_by": "The clean boundary is the lowest that r²SCAN relaxed after a search on learned potentials. The learned potential PET-MAD relaxed one S atom in each of 152 of the boundary's holes, which gave 76 unlike sites that lie within 4 Å of its plane and beside a disturbed atom. This series takes that potential's three lowest, and others spread evenly over its ranks. This one was number 11 from the lowest, and r²SCAN relaxed it, with no annealing. The guests repeat with the cell.", "tests": "For three lone O and C atoms at such boundaries in Ru and Cu, finer meshes at the boundary changed the segregation energy by at most 0.025 eV (2.5%). A finer sum over k-points, with 15 Å of each crystal in place of 11, changed the added resistance by at most 3% of itself. Thicker grains weren't tested with a guest. Without one, grains about 1.7 times as thick changed the resistance by 7% in MoSi2, by 4% in Cu and by under 2% in seven other conductors. On 15 ordered grain boundaries in 11 conductors, 25 Å of each crystal in the slab changed the resistance by at most 0.5%. As a second code, SIESTA with TBtrans repeated 21 of our smaller general boundaries and faults in PBEsol, on the same structures and by the same formula. Of those, 9 had guests, and all were drawn at random. Our DFT code's whole resistance differed from SIESTA's by a median 0.9%, and by at most 19%.", "lab_check": "We found no usable measurement of what a known amount of an impurity adds to a boundary's resistance. On elemental metals' clean boundaries this method missed its lab check, as in earlier studies, since real polycrystals resisted up to several times as much. These energies haven't been compared with measurements.", "geometry": {"chosen": "At random, from the boundaries with unlike planes on the two sides that fit a small periodic cell, are turned by over 15° and lie over 10° from a symmetric one. It stands for a general boundary, but isn't a draw from a real film's.", "lower grain": {"plane": "(10 -6 -4 1)", "along_x": "[0 -1 1 -2]"}, "upper grain": {"plane": "(8 -6 -2 -9)", "along_x": "[-2 -5 7 0]"}, "disorientation_deg": 70, "that_smallest_equivalent_rotation's_axis_from_the_boundary's_normal_deg": 36, "largest_strain_of_either_grain_in_the_plane_percent": 0.14, "r²SCAN_lattice_constants_A": [2.704, 2.704, 4.262]}, "guests_per_nm2": 0.99, "segregation_energy_eV": {"r²SCAN": -2.63, "PBEsol": -2.56, "RPBE": -2.39}, "resistance": {"r²SCAN": {"specific_resistance_fOhm_m2": 0.822, "conductance_per_fOhm_m2": 0.687, "perfect_crystal's_ballistic_conductance_per_fOhm_m2": {"lower grain": 1.48, "upper grain": 1.69}, "percent_of_channels_reflected": {"lower grain": 53.7, "upper grain": 59.2}, "percent_that_must_reflect_for_want_of_a_channel_at_the_same_wavevector_of_this_cell": {"lower grain": 0.0, "upper grain": 12.0}, "change_in_the_resistance_on_every_other_k_point_percent": 0.9}, "PBEsol": {"specific_resistance_fOhm_m2": 0.822, "conductance_per_fOhm_m2": 0.6855, "perfect_crystal's_ballistic_conductance_per_fOhm_m2": {"lower grain": 1.48, "upper grain": 1.68}, "percent_of_channels_reflected": {"lower grain": 53.5, "upper grain": 59.2}, "percent_that_must_reflect_for_want_of_a_channel_at_the_same_wavevector_of_this_cell": {"lower grain": 0.0, "upper grain": 13.0}, "change_in_the_resistance_on_every_other_k_point_percent": 0.7}, "LAK": {"specific_resistance_fOhm_m2": 0.831, "conductance_per_fOhm_m2": 0.683, "perfect_crystal's_ballistic_conductance_per_fOhm_m2": {"lower grain": 1.48, "upper grain": 1.69}, "percent_of_channels_reflected": {"lower grain": 54.0, "upper grain": 59.5}, "percent_that_must_reflect_for_want_of_a_channel_at_the_same_wavevector_of_this_cell": {"lower grain": 0.0, "upper grain": 12.0}, "change_in_the_resistance_on_every_other_k_point_percent": 0.8}}, "its_range_across_methods_as_percent_of_their_mean": 1.1, "resistivity_that_one_such_boundary_across_a_line_every_10_nm_would_add_uOhm_cm": {"r²SCAN": 8.22, "PBEsol": 8.22, "LAK": 8.31}, "the_clean_boundary": {"r²SCAN_energy_J_m2": 2.21, "specific_resistance_fOhm_m2": {"r²SCAN": 0.76, "PBEsol": 0.763, "LAK": 0.765}}, "added_resistance": {"fOhm_m2": {"r²SCAN": 0.062, "PBEsol": 0.06, "LAK": 0.066}, "as_percent_of_the_clean": {"r²SCAN": 8.2, "PBEsol": 7.8, "LAK": 8.6}, "agreement": "Every method has the resistance rise.", "fOhm_m2_on_every_other_k_point": {"r²SCAN": 0.067, "PBEsol": 0.065, "LAK": 0.07}}, "the_boundary": {"about": "In r²SCAN, against the perfect crystal with as many atoms. An atom is disturbed if its dozen or so nearest neighbours lie, as a root mean square, over 0.26 Å from their places on either side. Those counts, the distances and the holes are of the host's atoms alone. A guest's neighbours reach to 1.25 times its shortest bond to another element, allowing for the atoms' sizes.", "guests": [{"height_over_the_boundary's_plane_A": -0.4, "neighbours_A": [["Ru", 2.26], ["Ru", 2.29], ["Ru", 2.31], ["Ru", 2.32], ["Ru", 2.36], ["Ru", 2.52]], "Voronoi_volume_A3": 12.8, "Bader_charge_e": -0.59}], "the_guest_in_the_bulk": {"sort": "in an atom's place", "neighbours_A": [["Ru", 2.35], ["Ru", 2.35], ["Ru", 2.52], ["Ru", 2.52], ["Ru", 2.55], ["Ru", 2.56], ["Ru", 2.81], ["Ru", 2.81]], "Voronoi_volume_A3": 13.7, "Bader_charge_e": -0.57}, "farthest_that_a_host_atom_moved_A": 1.84, "with_the_guests": {"repeat's_area_A2": 100.7, "excess_volume_A3_per_A2": 0.42, "disturbed_atoms_per_nm2": 36.7, "thickness_of_their_layer_A": 7.0, "change_in_pairs_within_3.24_A_per_nm2": {"Ru–Ru": -20.8}, "shortest_distances_A": {"Ru–Ru": {"here": 2.39, "in_the_bulk": 2.64}}, "roomiest_hole's_distance_to_its_atoms_A": {"here": 2.3, "in_the_bulk": 1.89}}, "clean": {"repeat's_area_A2": 100.7, "excess_volume_A3_per_A2": 0.29, "disturbed_atoms_per_nm2": 38.7, "thickness_of_their_layer_A": 6.9, "change_in_pairs_within_3.24_A_per_nm2": {"Ru–Ru": -16.9}, "shortest_distances_A": {"Ru–Ru": {"here": 2.39, "in_the_bulk": 2.64}}, "roomiest_hole's_distance_to_its_atoms_A": {"here": 2.11, "in_the_bulk": 1.89}}}, "structure": {"repeat_in_the_plane_A": [[9.7382, 0.0, 0.0], [4.1066, 10.3436, 0.0]], "lower_crystal": {"fills_the_heights_below_A": -0.134, "vectors_A": [[-9.7382, 0.0, 0.0], [-4.1066, -10.3436, 0.0], [-3.7427, -2.0334, 0.2681]], "atoms_A": [["Ru", 5.054, 1.687, -1.586], ["Ru", 3.558, 0.169, -0.022]]}, "atoms_between_A": [["Ru", 3.561, 0.168, -0.028], ["Ru", 10.284, 10.176, 0.028], ["Ru", 3.913, 8.483, 0.243], ["Ru", 6.538, 8.138, 0.314], ["Ru", 9.907, 6.446, 0.529], ["Ru", 2.791, 6.114, 0.557], ["Ru", 6.186, 4.414, 0.787], ["Ru", 8.803, 4.07, 0.81], ["Ru", 2.448, 2.38, 1.046], ["Ru", 5.066, 2.04, 1.085], ["Ru", 8.414, 0.348, 1.336], ["Ru", 1.31, 0.009, 1.358], ["Ru", 8.78, 8.659, 1.582], ["Ru", 11.406, 8.309, 1.653], ["Ru", 5.031, 6.618, 1.836], ["Ru", 7.66, 6.297, 1.932], ["Ru", 11.063, 4.582, 2.118], ["Ru", 3.95, 4.247, 2.14], ["Ru", 7.315, 2.564, 2.406], ["Ru", 9.947, 2.202, 2.42], ["Ru", 3.556, 0.512, 2.673], ["Ru", 6.171, 0.189, 2.711], ["Ru", 3.912, 8.84, 2.923], ["Ru", 6.521, 8.495, 2.948], ["Ru", 9.927, 6.781, 3.23], ["Ru", 2.783, 6.465, 3.249], ["Ru", 8.804, 4.423, 3.482], ["Ru", 6.195, 4.752, 3.491], ["Ru", 2.464, 2.722, 3.714], ["Ru", 5.069, 2.386, 3.745], ["Ru", 8.402, 0.715, 4.001], ["Ru", 1.283, 0.369, 4.013], ["Ru", 8.839, 8.973, 4.207], ["Ru", 11.362, 8.663, 4.294], ["Ru", 5.009, 6.921, 4.503], ["Ru", 7.649, 6.684, 4.606], ["Ru", 3.944, 4.599, 4.798], ["Ru", 11.054, 4.949, 4.814], ["Ru", 9.977, 2.616, 4.995], ["Ru", 7.28, 2.93, 5.078], ["Ru", 3.616, 0.814, 5.326], ["Ru", 3.833, 9.108, 5.502], ["Ru", 6.169, 0.475, 5.506], ["Ru", 9.888, 7.204, 5.998], ["Ru", 8.79, 4.874, 6.019], ["Ru", 2.731, 6.8, 6.045], ["Ru", 7.594, 8.742, 6.31], ["Ru", 6.167, 5.234, 6.312], ["Ru", 5.028, 2.795, 6.317], ["S", 8.307, 0.428, 6.507], ["Ru", 2.357, 2.755, 6.543], ["Ru", 1.648, 0.013, 6.651], ["Ru", 5.304, 7.756, 6.83], ["Ru", 3.714, 4.843, 7.247], ["Ru", 9.603, 2.152, 7.356], ["Ru", 11.562, 8.882, 7.482], ["Ru", 10.826, 4.807, 7.521], ["Ru", 6.971, 1.809, 7.797], ["Ru", 7.879, 6.66, 7.951], ["Ru", 4.36, 1.307, 8.202], ["Ru", 8.104, 4.111, 8.208], ["Ru", 9.024, 9.035, 8.316], ["Ru", 5.546, 3.727, 8.692], ["Ru", 5.268, 6.294, 8.718], ["Ru", 1.727, 1.091, 8.859], ["Ru", 6.334, 8.766, 8.9], ["Ru", 2.863, 3.381, 9.142], ["Ru", 2.546, 6.068, 9.144], ["Ru", 3.729, 8.363, 9.326], ["Ru", 8.908, 0.659, 9.401], ["Ru", 9.652, 5.658, 9.662], ["Ru", 10.04, 3.045, 9.738], ["Ru", 6.294, 0.285, 9.835], ["Ru", 10.831, 8.052, 9.911], ["Ru", 7.04, 5.276, 10.229], ["Ru", 7.416, 2.633, 10.274], ["Ru", 8.184, 7.671, 10.432], ["Ru", 7.81, 10.25, 10.435], ["Ru", 4.788, 2.263, 10.742], ["Ru", 4.4, 4.898, 10.743], ["Ru", 5.163, 9.898, 10.945], ["Ru", 5.571, 7.303, 11.064], ["Ru", 1.82, 4.566, 11.256], ["Ru", 2.196, 1.918, 11.327], ["Ru", 12.289, 9.521, 11.493], ["Ru", 2.95, 6.938, 11.567], ["Ru", 8.939, 4.186, 11.802], ["Ru", 9.301, 1.544, 11.818], ["Ru", 9.669, 9.162, 12.038], ["Ru", 10.058, 6.559, 12.099], ["Ru", 6.298, 3.793, 12.333], ["Ru", 6.673, 1.172, 12.352], ["Ru", 7.064, 8.805, 12.586], ["Ru", 7.435, 6.182, 12.645], ["Ru", 3.689, 3.43, 12.864], ["Ru", 4.067, 0.81, 12.9], ["Ru", 4.427, 8.434, 13.135], ["Ru", 4.808, 5.816, 13.181], ["Ru", 10.794, 3.066, 13.395], ["Ru", 1.437, 0.453, 13.435], ["Ru", 11.549, 8.062, 13.663], ["Ru", 2.186, 5.45, 13.708], ["Ru", 8.177, 2.694, 13.926], ["Ru", 8.556, 0.081, 13.971], ["Ru", 8.927, 7.693, 14.199], ["Ru", 9.305, 5.08, 14.243], ["Ru", 5.559, 2.33, 14.47], ["Ru", 10.045, 10.056, 14.508], ["Ru", 6.303, 7.329, 14.737], ["Ru", 6.681, 4.712, 14.78], ["Ru", 2.939, 1.966, 15.003], ["Ru", 7.421, 9.689, 15.045], ["Ru", 3.682, 6.952, 15.269], ["Ru", 4.059, 4.335, 15.315], ["Ru", 10.052, 1.596, 15.536], ["Ru", 4.798, 9.33, 15.586], ["Ru", 10.799, 6.587, 15.806], ["Ru", 11.176, 3.969, 15.85], ["Ru", 7.432, 1.231, 16.079], ["Ru", 11.916, 8.958, 16.122]], "upper_crystal": {"fills_the_heights_above_A": 16.23, "vectors_A": [[-9.7382, 0.0, 0.0], [-4.1066, -10.3436, 0.0], [0.7426, 4.988, 0.2679]], "atoms_A": [["Ru", 8.176, 6.218, 16.342], ["Ru", 8.554, 3.601, 16.386]]}}, "run_times": ["relaxations of the guest in the boundary's holes, on the learned potential PET-MAD (238 atoms): 1,394 s on 32 vCPUs (Intel Xeon).", "r²SCAN relaxation of the boundary with its guest, in our DFT code (238 atoms): 319 s on 32 vCPUs (AMD EPYC).", "r²SCAN single points of the grains' perfect crystals, in our DFT code, 2 runs (2 atoms): 10 to 12 s each on one H200.", "r²SCAN relaxation of the clean boundary, in our DFT code (236 atoms): 16 s on one H200.", "relaxations of the guest in the perfect crystal's holes, on the learned potential PET-MAD (145 atoms): 123 s on 32 vCPUs (AMD EPYC).", "r²SCAN relaxation of the guest in the perfect crystal, in our DFT code, 3 runs (144 to 145 atoms): 16 to 24 s each on one H200.", "r²SCAN single point of the perfect supercell, in our DFT code (144 atoms): 56 s on 16 vCPUs (AMD EPYC).", "r²SCAN single point of the guest in the perfect crystal, in our DFT code (144 atoms): 105 s on one H200.", "r²SCAN single point of the perfect supercell, in our DFT code (144 atoms): 72 s on one H200.", "PBEsol relaxation of the bulk, in our DFT code (2 atoms): 8 s on 16 vCPUs (AMD EPYC).", "PBEsol single point of the guest in the perfect crystal, in our DFT code (144 atoms): 54 s on one H200.", "PBEsol single point of the perfect supercell, in our DFT code (144 atoms): 40 s on one H200.", "RPBE relaxation of the bulk, in our DFT code (2 atoms): 9 s on 16 vCPUs (AMD EPYC).", "RPBE single point of the guest in the perfect crystal, in our DFT code (144 atoms): 59 s on one H200.", "RPBE single point of the perfect supercell, in our DFT code (144 atoms): 44 s on one H200.", "r²SCAN single point of the bicrystal with its guests, in our DFT code (238 atoms): 99 s on one H100.", "PBEsol single point of the bicrystal with its guests, in our DFT code (238 atoms): 59 s on one H100.", "PBEsol single points of the grains' perfect crystals, in our DFT code (2 atoms): 13 s on one H200.", "RPBE single point of the bicrystal with its guests, in our DFT code (238 atoms): 56 s on one H100.", "RPBE single points of the grains' perfect crystals, in our DFT code (2 atoms): 9 s on one H200.", "r²SCAN single point of the bicrystal, in our DFT code (236 atoms): 90 s on one H200.", "PBEsol single point of the bicrystal, in our DFT code (236 atoms): 50 s on one H200.", "RPBE single point of the bicrystal, in our DFT code (236 atoms): 46 s on one H200.", "r²SCAN transmission in our DFT code (344 atoms): 333 s on one H100.", "PBEsol transmission in our DFT code (344 atoms): 345 s on one H100.", "LAK transmission in our DFT code (344 atoms): 373 s on one H100.", "r²SCAN transmission in our DFT code (343 atoms): 297 s on one H200.", "PBEsol transmission in our DFT code (343 atoms): 279 s on one H200.", "LAK transmission in our DFT code (343 atoms): 324 s on one H200.", "r²SCAN relaxation of the boundary with its guests taken out again, in our DFT code (236 atoms): 574 s on 32 vCPUs (AMD EPYC)."]}